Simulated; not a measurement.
{"formula": "Mn3Fe(PO4)4", "space_group": "Cm", "property": "Bader charges", "method": {"name": "r²SCAN+U (U = 1.7 eV on Mn and 2.5 eV on Fe), with Bader's analysis of the density", "program": "our DFT code", "known_error": "In our tests on over 100 crystals, our DFT code's and VASP's mean charges of an element differed by 0.01 e in the median, and by about 0.3 e at most, in perchlorates, where our DFT code's match a calculation with all the electrons."}, "notes": ["Sites are numbered by element in the order of the structure's list, and are given only where an element's atoms differ by 0.05 e or more.", "A Bader charge is not an oxidation state: in a salt it's usually smaller, and in an alloy it also counts how the atoms share the space.", "Our own script averages the atoms' charges, and gives any maximum of the density on a bond between two like atoms of a non-metal or metalloid to those atoms.", "The remaining notes are on the crystal's structure and ground state.", "In our tests on oxides, the gap in r²SCAN with a U missed measured ones by 0.5 eV on average, and was about as often too wide as too narrow.", "r²SCAN+U can choose the wrong magnetic order, or give one to a crystal that really has none."], "caution": "The crystal's structure or ground state is in some doubt; see the notes after the results.", "values": {"mean_charges_e": {"Mn": 1.94, "Fe": 2.03, "P": 3.88, "O": -1.46}, "charges_of_unlike_sites_e": {"O1": -1.44, "O2": -1.44, "O3": -1.43, "O4": -1.48, "O5": -1.49, "O6": -1.48, "O7": -1.49, "O8": -1.44, "O9": -1.47, "O10": -1.46, "O11": -1.44, "O12": -1.43, "O13": -1.48, "O14": -1.48, "O15": -1.47, "O16": -1.47, "O17": -1.44, "O18": -1.43, "O19": -1.48, "O20": -1.48}, "mean_basin_volumes_Å3": {"Mn": 8.5, "Fe": 7.9, "P": 2.7, "O": 14.4}}, "structure": {"cell": {"a": 19.414, "b": 11.803, "c": 4.804, "beta": 90.03}, "sites": [["Mn", "2a", 0, 0, 0], ["Mn", "2a", 0.2485, 0, 0.3326], ["Mn", "4b", 0.0347, 0.2509, 0.501], ["Mn", "4b", 0.2848, 0.2493, 0.8397], ["Fe", "2a", 0.5038, 0, 0.9809], ["Fe", "2a", 0.7548, 0, 0.3661], ["P", "2a", 0.0939, 0, 0.5208], ["P", "2a", 0.343, 0, 0.813], ["P", "2a", 0.5961, 0, 0.5304], ["P", "2a", 0.8469, 0, 0.8185], ["P", "4b", 0.191, 0.2527, 0.3194], ["P", "4b", 0.4411, 0.2483, 0.0218], ["O", "2a", 0.0814, 0, 0.2063], ["O", "2a", 0.1716, 0, 0.5695], ["O", "2a", 0.3296, 0, 0.1274], ["O", "2a", 0.4201, 0, 0.7646], ["O", "2a", 0.5832, 0, 0.2205], ["O", "2a", 0.6726, 0, 0.5919], ["O", "2a", 0.835, 0, 0.1287], ["O", "2a", 0.924, 0, 0.7579], ["O", "4b", 0.0591, 0.102, 0.6675], ["O", "4b", 0.0589, 0.3994, 0.68], ["O", "4b", 0.1131, 0.2532, 0.2715], ["O", "4b", 0.2034, 0.2517, 0.6344], ["O", "4b", 0.2253, 0.1506, 0.1715], ["O", "4b", 0.2265, 0.3548, 0.176], ["O", "4b", 0.3075, 0.102, 0.6677], ["O", "4b", 0.3104, 0.3994, 0.6672], ["O", "4b", 0.3632, 0.2489, 0.0694], ["O", "4b", 0.4534, 0.2489, 0.7066], ["O", "4b", 0.476, 0.1465, 0.1681], ["O", "4b", 0.476, 0.3506, 0.1669]], "relaxed_in": "r²SCAN+U (U = 1.7 eV on Mn and 2.5 eV on Fe)", "starting_structure": "a calculated one from the Materials Project"}, "ground_state": {"method": "r²SCAN+U", "program": "our DFT code", "energy_above_hull_meV_per_atom": 13, "magnetic_order": "ferrimagnetic", "kind_of_order_is_decided_in_this_method": false}, "notes_on_the_results": {"notes": ["The remaining notes are on the crystal's structure and ground state.", "The magnetic order is undecided, since the lowest states are too close to rank with confidence. Its opposed Mn and Fe moments are equal, as in an antiferromagnet, and it counts as ferrimagnetic only because no symmetry relates their sites.", "In rougher runs, whose k-points may differ, another magnetic order lies only 1.8 meV per Mn or Fe atom above the one that is given, and has a gap in r²SCAN+U that is about 0.4 eV narrower."]}, "run_times": {"this_property": ["Our DFT code, r²SCAN+U single point with Bader charges (48 atoms, 64 k-points, spin-polarised): 1.8 min on 16 vCPUs (AMD EPYC)."]}}